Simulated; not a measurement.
{"formula": "Y3Mg2C", "space_group": "Cmmm", "property": "electric field gradients and quadrupole couplings", "method": {"name": "r²SCAN", "program": "dft", "known_error": "In our tests on 74 crystals, none a known magnet or with a U, 83 quadrupole couplings lay typically 10% from the measured ones, but small ones can be far off, and in four salts with nearly degenerate d orbitals Fe's Mössbauer splittings were mostly 1.6 to 3 times too large."}, "notes": ["The gradients are for atoms at rest. Vzz is the tensor's principal value of largest size. A coupling is the size of eQVzz/h, for the isotope's tabulated quadrupole moment Q (Stone, IAEA, INDC(NDS)-0833, 2021). A site's number counts its element's sites in the structure's order.", "The gradients are those of the magnetic state, whose order, uneven filling of the orbitals or slight distortion can give a site a gradient or an asymmetry that the structure's symmetry forbids. Where it makes a site's atoms differ, the largest is given. An NQR line leaves out the hyperfine field of that order, which would split it.", "The remaining notes are on the crystal's structure and ground state.", "r²SCAN can give a metal moments that are too large, or that the real one lacks, and can choose the wrong order."], "caution": "Some of these results are doubtful; see the notes after them.", "structure": {"cell": {"a": 5.099, "b": 16.498, "c": 3.549}, "sites": [["Y", "2a", 0, 0, 0], ["Y", "4j", 0, 0.3965, 0.5], ["Mg", "4i", 0, 0.2024, 0], ["C", "2b", 0.5, 0, 0]], "relaxed_in": "r²SCAN", "starting_structure": "a calculated one from the Alexandria database"}, "values": {"sites": {"Y1": {"Vzz_1e21_V_per_m2": -16.2, "asymmetry": 0.17}, "Y2": {"Vzz_1e21_V_per_m2": 9.47, "asymmetry": 0.4}, "Mg": {"Vzz_1e21_V_per_m2": 1.61, "asymmetry": 0.06, "Vzz_axis": "along c", "isotope": "25Mg", "quadrupole_coupling_size_MHz": 7.73, "highest_NQR_line_MHz": 2.32}, "C": {"Vzz_1e21_V_per_m2": 0.76, "asymmetry": 0.46}}}, "ground_state": {"method": "r²SCAN", "program": "dft", "energy_above_hull_meV_per_atom": 45, "magnetic_order": "ferromagnetic"}, "notes_on_the_results": {"notes": ["At Y1, Y2 and C, a coarser mesh of k-points may change the gradient by up to a quarter, or by 0.04 × 10²¹ V/m² where it is small."]}, "run_times": {"this_property": ["r²SCAN single point with electric field gradients, 2 runs (6 atoms, spin-polarised): 36 s (1,296 k-points) and 68 s (2,880 k-points) on 16 vCPUs (AMD EPYC)."]}}